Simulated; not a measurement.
{"step": "CN* → C* + N*", "face": "η₂-CuAl(001)", "about": "Part of a network of reactions for the thermal atomic layer deposition of CuAl on itself. The slab was cut from the crystal at rev-vdW-DF2's lattice (a = 12.064, b = 4.085, c = 6.914 Å), and is 11.3 Å thick, with its lowest 70% of atoms held and Al and Cu outermost. That cell is monoclinic, with β = 124.9°. In rev-vdW-DF2 it had the lowest surface energy of 43 endings of 6 low-index faces that aren't polar, each in its smallest cell, at chemical potentials midway between those of the film's equilibria with its two neighbouring solids. In rev-vdW-DF2's tests of this slab with Cl, CO and an adatom, a finer k-mesh than the energies' moved an energy of adsorption by up to 0.02 eV (1.6%), a wider cell (where the site was the same) by 0.01 eV (1.1%), and more held layers by 0.05 eV (3.6%), where the percentages are of those energies' mean size. The film is taken to be this form of the crystal, though it may grow in another, or be amorphous.", "method": "Plane-wave PAW DFT in our DFT code. rev-vdW-DF2 made the structures and vibrations, from starts that learned potentials proposed, and r²SCAN+rVV10, optB88-vdW and RPBE are single points on those structures. optB88-vdW is close kin to rev-vdW-DF2, so their agreement shows little, and RPBE has no dispersion, so it binds large fragments too weakly. A star marks what is adsorbed. Each fragment is alone in its cell on a clean face, where a film that grows is crowded and rough. Energies are electronic, with no zero-point energy unless they say so. The slab is Al60Cu55, with its lowest 80 atoms held, in a cell of 1.23 nm² by 25 Å, with a dipole correction. Its k-mesh is 2×2 shifted for structures and 3×3 shifted for energies, which are extrapolated from a Gaussian smearing of 0.2 eV. Each energy had a search for lower electronic states. rev-vdW-DF2's also tested for a magnet, and the other methods have spin only where it found one. Wavenumbers are with the slab held still, so by the reduced mass the stretch of a bond to one of its atoms is too low, by up to about half where that atom is much the lighter. Reactants and products are each at their lowest found, and apart, from runs that aren't among those timed here. Atoms count as bonded within 1.22 times the sum of their covalent radii plus 0.1 Å, and hollows of different stacking aren't told apart.", "search": "The learned potential PET-MAD began 18 scans and 40 guesses with the bonds half made, and refined the lowest, which it also tried at 24 other places. Another learned potential climbed from 32 copies of the lowest tops. DFT tried 2 of the lowest paths, and a lower one may exist. Moves between sites and conformers are taken to be faster than the step. One calculator jumped between all these structures, which is the likely cause of any warning on its trajectory's energy.", "known_errors": ["Against 15 barriers of small molecules on Ru, Rh, Ir and NiAl, derived from measurements (three are those of functionals that match molecular beams, one of them RPBE), the mean absolute error was 0.41 eV (46% of the mean size) in rev-vdW-DF2, 0.50 (55%) in r²SCAN+rVV10, 0.35 (39%) in optB88-vdW and 0.16 (18%) in RPBE. On average rev-vdW-DF2 put the 7 from the gas 0.56 eV (77%) too low, the 5 splittings on the surface 0.29 eV (31%) too low and the 3 recombinations 0.28 eV (22%) too high. In rev-vdW-DF2, 29 differences between them of over 0.2 eV (0.87 on average) were 58% off, and 86% had the right sign. So rev-vdW-DF2 missed our pass mark (0.2 eV and 25%, with differences under 50% off and 85% right in sign). RPBE met it. Trends between faces are barely tested. No measured case had a halogen, a precursor or a large ligand, or was on Mo or a silicide.", "A random 162 steps were searched again on PET-MAD alone, about three times as hard and from another seed. In rev-vdW-DF2 its top was over 0.1 eV lower (about 14% of a typical barrier) in 24, and that much higher in 11. Only 10 of the lower ones were converged saddles that lead to the products, and those were at most 0.5 eV lower.", "As a test of the program alone, VASP made r²SCAN+rVV10 single points on the same structures for 1099 steps of smaller fragments without spin. Its barriers differed from our DFT code's by a mean 0.004 eV (0.6% of their mean size), and by at most 0.03."], "outcome": "The top is a saddle that was converged on DFT's forces, with a negative curvature along its mode. DFT relaxations from its two sides gave the structures before and after it. Those could stop at 0.05 eV/Å, so either may be a shelf and no true minimum.", "top_above_the_reactants_eV": {"rev-vdW-DF2": 2.76, "r²SCAN+rVV10": 3.01, "optB88-vdW": 2.76, "RPBE": 3.01, "range": "0.25 eV, 9% of their mean size (0.25 eV without RPBE)"}, "reaction_energy_eV": {"rev-vdW-DF2": 0.9, "r²SCAN+rVV10": 0.98, "optB88-vdW": 0.85, "RPBE": 1.09, "range": "0.24 eV, 25% of their mean size (0.13 eV without RPBE)", "signs": "agree"}, "rates": {"about": "By transition-state theory, at kT/h over the highest in free energy of the top and the two sides, with no tunnelling, diffusion or count of equivalent paths. Where two fragments meet, a constant is per site, and is to be multiplied by both coverages. The adsorbate's atoms vibrate harmonically on a rigid slab, with imaginary modes and those under 50 cm⁻¹ raised to that, which understates the entropy of what is loosely bound.", "°C": [200, 300, 400], "forward": {"rev-vdW-DF2_zero_point_change_to_the_top_eV": -0.06, "rev-vdW-DF2_prefactor_over_the_top_at_300_°C_per_s": "1.9e+12", "log10_rate_constant_per_s": {"rev-vdW-DF2": [-16.4, -11.4, -7.9], "r²SCAN+rVV10": [-19.1, -13.6, -9.7], "optB88-vdW": [-16.4, -11.4, -7.9], "RPBE": [-19.1, -13.7, -9.8], "range": [2.7, 2.3, 1.9], "range_without_RPBE": [2.7, 2.2, 1.8]}}, "backward": {"rev-vdW-DF2_zero_point_change_to_the_top_eV": -0.03, "rev-vdW-DF2_prefactor_over_the_top_at_300_°C_per_s": "7.8e+12", "log10_rate_constant_per_s": {"rev-vdW-DF2": [-6.6, -3.2, -0.8], "r²SCAN+rVV10": [-8.4, -4.7, -2.0], "optB88-vdW": [-7.2, -3.6, -1.1], "RPBE": [-7.3, -3.7, -1.2], "range": [1.8, 1.5, 1.2], "range_without_RPBE": [1.8, 1.5, 1.2]}}}, "in_rev-vdW-DF2": {"apart": {"CN*": "C to 1 Al; N to 1 Al", "C*": "C to 3 Al and 2 Cu", "N*": "N to 2 Al and 2 Cu"}, "along_the_path": {"before": {"eV_against_the_top_on_the_structures_mesh": -2.14, "parting_C1–N2_Å": 1.32, "bonded": "C to 2 Al and 2 Cu; N to 2 Al"}, "top": {"eV_against_the_top_on_the_structures_mesh": 0.0, "parting_C1–N2_Å": 2.11, "bonded": "C to 3 Al and 2 Cu; N to 2 Al and 1 Cu"}, "after": {"eV_against_the_top_on_the_structures_mesh": -1.87, "parting_C1–N2_Å": 2.95, "bonded": "C to 3 Al and 2 Cu; N to 3 Al and 2 Cu"}}, "at_the_top": {"bonds_to_the_slab_Å": {"C1–Al(s)": [1.98, 2.13, 2.31], "C1–Cu(s)": [1.98, 2.07], "N2–Al(s)": [1.83, 1.86], "N2–Cu(s)": [2.3]}, "bader_charge_e": -3.22, "bader_charges_e": {"C1": -1.65, "N2": -1.57}, "work_function_eV": {"clean": 4.09, "with_it": 4.33}, "d_band_centre_of_the_bonded_atoms_when_clean_eV": -3.7, "largest_move_of_a_slab_atom_Å": 0.64, "wavenumbers_cm-1": "354i 316 352 401 532 656", "structure_Å": "C1 0.00 0.00 0.53; N2 -0.56 2.01 0.83; Cu(s) 0.06 0.19 -1.53; Al(s) 1.16 1.97 0.20; Cu(s) -1.09 -1.54 -0.07; Al(s) -1.94 0.86 0.31; Al(s) 1.48 -1.27 0.22; Cu(s) -0.86 2.75 -1.32"}}, "run_times": ["a search for a fragment's poses with the learned potential PET-MAD (117 atoms): 246 s on 16 vCPUs (AMD EPYC).", "a search for a step's saddles with the learned potential PET-MAD (117 atoms): 1,274 s on 16 vCPUs (AMD EPYC).", "rev-vdW-DF2 search for a saddle and its ends in our DFT code, with the learned potential PET-MAD choosing the steps (117 atoms): 690 s on 16 vCPUs (AMD EPYC).", "rev-vdW-DF2 relaxation of a slab in our DFT code (115 atoms): 109 s on 16 vCPUs (Intel Xeon).", "rev-vdW-DF2 single point on a slab in our DFT code, with a search for lower electronic states, 3 runs (115 to 117 atoms): 31 to 521 s each on 16 vCPUs (AMD EPYC).", "r²SCAN+rVV10 single point on a slab in our DFT code, with a search for lower electronic states, 2 runs (115 to 117 atoms): 221 to 564 s each on 16 vCPUs (AMD EPYC, Intel Xeon).", "optB88-vdW single point on a slab in our DFT code, with a search for lower electronic states, 2 runs (115 to 117 atoms): 45 to 87 s each on 16 vCPUs (AMD EPYC, Intel Xeon).", "RPBE single point on a slab in our DFT code, with a search for lower electronic states, 2 runs (115 to 117 atoms): 65 to 95 s each on 16 vCPUs (AMD EPYC, Intel Xeon).", "searches for saddles and their ends with a learned potential, and not DFT (117 atoms): 16 s on one shared H100.", "rev-vdW-DF2 force constants of an adsorbate by finite differences in our DFT code (117 atoms): 320 s on 16 vCPUs (Intel Xeon)."]}